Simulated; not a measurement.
{"formula": "K2Dy4Cu4Se9", "space_group": "C2/m", "property": "effective masses", "method": {"name": "r²SCAN without spin–orbit coupling or phonons, as the bare bands' conductivity masses, averaged over each edge's carriers at 300 K", "program": "Our DFT code and BoltzTraP2 26.3.1", "known_error": "We have no test with 4f electrons in the core, and in our tests against HSE06 with spin–orbit coupling, r²SCAN's mean masses were 8% off for the electrons of 12 semiconductors and 13% off for the holes of nine, which were mostly too light."}, "notes": ["A carrier's mass is the harmonic mean over directions.", "The distance to the next band is the least at one k-point, among the states within 0.1 eV of the edge.", "Real 4f levels, which are left out, can lie within the gap, and then take the place of a band edge.", "Values are capped at 50 mₑ. A heavier mass is only rough, and the interpolation's noise can make it far too light.", "Coordinates of k are in the reciprocal axes of the conventional cell.", "The remaining notes are on the crystal's structure and ground state.", "Dy is calculated as trivalent, with its 4f electrons held in the core, so their moment and levels are left out. Its PAW file is pslibrary's, regenerated with an added f projector that was set by agreement with VASP.", "r²SCAN puts Cu's and Ag's filled d levels too high, so such a compound's gap is typically 0.6 to 1.1 eV too narrow, and can close."], "values": {"electron_mass_mₑ": 0.63, "electron_masses_by_direction_mₑ": {"along b": 0.27, "along a": 1.0, "normal to the ab plane": "over 50"}, "electron_density_of_states_mass_mₑ": 1.1, "effective_density_of_conduction_states_at_300_K_per_cm3": 3e+19, "conduction_bottom_at": "zone-boundary point k = (1, 0, 0)", "distance_to_the_next_conduction_band_eV": 0.54, "hole_mass_mₑ": 0.75, "hole_masses_by_direction_mₑ": {"along b": 0.33, "at 11° from c": 1.6, "at 11° from the normal to the bc plane": 2.9}, "hole_density_of_states_mass_mₑ": 0.98, "effective_density_of_valence_states_at_300_K_per_cm3": 2.4e+19, "valence_top_at": "Γ", "distance_to_the_next_valence_band_eV": 0.04}, "structure": {"cell": {"a": 14.223, "b": 4.092, "c": 16.445, "beta": 109.27}, "sites": [["K", "4i", 0.0321, 0, 0.7683], ["Dy", "4i", 0.2329, 0, 0.604], ["Dy", "4i", 0.345, 0, 0.9443], ["Cu", "4i", 0.2408, 0, 0.2286], ["Cu", "4i", 0.4265, 0, 0.5293], ["Se", "2a", 0, 0, 0], ["Se", "4i", 0.1353, 0, 0.4236], ["Se", "4i", 0.3015, 0, 0.1046], ["Se", "4i", 0.3548, 0, 0.7776], ["Se", "4i", 0.3922, 0, 0.3703]], "relaxed_in": "r²SCAN", "starting_structure": "a calculated one from the Materials Project"}, "ground_state": {"method": "r²SCAN", "program": "our DFT code", "energy_above_hull_meV_per_atom": 5, "magnetic_order_without_4f_moments": "none"}, "notes_on_the_results": {"notes": ["Electrons, whose edge lies at the zone-boundary point k = (1, 0, 0): 0.27 mₑ along b, 1.01 along a and 59 normal to the ab plane, with a harmonic mean of 0.63. Their density-of-states mass, with all bands and valleys, is 1.13 mₑ. At the edge's own wavevector, the next band lies 0.60 eV higher. Among the states within 0.1 eV of the edge, that vertical distance falls to about 0.54 eV."]}, "run_times": {"this_property": ["Our DFT code, r²SCAN single point with band energies, 6 runs (19 atoms, 60 k-points): from 14 s (bands at 39 k-points) to 84 s (bands at 320 k-points) on 16 vCPUs (AMD EPYC), summing to 4.8 min.", "BoltzTraP2, band interpolation and Boltzmann transport (19 atoms, 6 bands, 599 irreducible k-points): 20 s on 4 vCPUs (AMD EPYC).", "Together these used 77 vCPU-minutes."]}}